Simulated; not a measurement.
{"formula": "LaAs2", "space_group": "Cc", "property": "point defect", "of": {"defect": "As vacancy", "site": ["As", "4a", 0.2029, 0.3772, 0.0967]}, "method": {"name": "HSE06 supercell at one k-point, with the atoms held where r²SCAN left them after a search in PBEsol, and corrected for its size", "program": "VASP 6.6.1, with our DFT code for the band gap and the permittivities, and pydefect 0.10.1 for the correction"}, "caution": "Some of these results are doubtful; see the notes after them.", "structure": {"cell": {"a": 12.981, "b": 14.556, "c": 9.155, "beta": 134.81}, "sites": [["La", "4a", 0, 0.0405, 0], ["La", "4a", 0.1048, 0.4584, 0.304], ["La", "4a", 0.1833, 0.2218, 0.6023], ["La", "4a", 0.3898, 0.1973, 0.2067], ["As", "4a", 0.0803, 0.1286, 0.7864], ["As", "4a", 0.2029, 0.3772, 0.0967], ["As", "4a", 0.2926, 0.1274, 0.4276], ["As", "4a", 0.3136, 0.0256, 0.6752], ["As", "4a", 0.3201, 0.3735, 0.9687], ["As", "4a", 0.3947, 0.3725, 0.6937], ["As", "4a", 0.479, 0.1188, 0.9879], ["As", "4a", 0.4858, 0.2477, 0.6289]], "relaxed_in": "r²SCAN", "starting_structure": "a measured one from the Crystallography Open Database"}, "values": {"host_band_gap_eV": 1.05, "stable_charges": null, "transition_levels": [{"charges": "+3/+1", "above_valence_band_eV": null, "below_conduction_band_eV": null}, {"charges": "+1/0", "above_valence_band_eV": null, "below_conduction_band_eV": null}]}, "ground_state": {"method": "r²SCAN", "program": "our DFT code", "energy_above_hull_meV_per_atom": 0, "magnetic_order": "none"}, "notes_on_the_results": {"notes": ["Charges from +3 to −1 were calculated, in a supercell of 48 atoms whose images lie 9.8 Å apart. There, at one mean-value k-point, away from Γ, VASP relaxed ten defect structures with PBEsol, and then, with r²SCAN, the best at each charge that the defect held. A relaxation stops, often at its first step in the second functional, once it is predicted to gain under 4 meV more in the first or 8 meV in the second, and that gain is counted. One that runs out of steps may have up to 50 meV left. The size correction (after Kumagai and Oba) uses a static permittivity of 25 to 26 by axis. Of three sites it is on the one that is lowest at a charge of +1, by 0.36 and 0.54 eV in PBEsol. Its other charges were started only there, and on another site its levels may differ. Of the eight sites that As has, only three were calculated.", "VASP then ran HSE06 on two of the defect's structures and on the perfect cell, with the atoms held. Those are the states that were stable in r²SCAN or might become so, and the hybrid hasn't tested any other charge. The valence-band top is the perfect cell's highest level, moved by r²SCAN's step from its k-point to the true top, and the gap of 1.1 eV is HSE06's by our DFT code.", "As the Fermi level rises through the gap, the defect's charge seems to go from +3 to +1, then 0. (+3/+1) isn't settled: at a charge of +2, not every starting structure settled in the search for a distortion that traps its electron. Whatever that state's energy, the charges +3 and +1 cross 0.11 eV above the valence-band top and 0.94 eV below the conduction-band bottom. The charge of +1 may not be stable at all, since the state at a charge of +2 may lie lower. (+1/0) isn't settled: at a charge of 0, its electron might trap itself in so polar a crystal, and no distortion that would trap it was calculated. It isn't known whether the defect can turn negative.", "Counting from the valence-band top, the study from r²SCAN's energies, in the same gap, has (+3/+1) unsettled at 0.04 eV; (+1/0) not settled.", "At a charge of +1, its nearest As (at first 2.49 Å away) moves about 0.6 Å inwards. At a charge of +3, its nearest As (at first 2.49 Å away) moves about 0.55 Å outwards, and two As have formed a bond of 2.58 Å.", "Much of the conduction-band bottom lies on La, whose 4f levels r²SCAN misplaces, so the defect's levels are less sure than usual. Not every starting structure settled in the search for a distortion that traps an electron at a charge of +3, so a lower state at a charge of +2 may have been missed.", "Another form of this crystal is 1 meV per atom lower, so this one may be unstable to a distortion that this supercell can't hold.", "The remaining notes are on the crystal's structure and ground state.", "At its size, the gap in r²SCAN is typically 20 to 40% too narrow, by our tests, and can be under half the real one."], "on_the_method": {"known_error": "This sort of defect wasn't checked systematically, but donors' levels deeper than 0.1 eV were 0.3 eV from measured ones on average, and anion vacancies' 0.5 eV."}}, "run_times": {"this_property": ["Our DFT code, r²SCAN single point (24 atoms, 16 k-points): 32 s on 4 vCPUs (Intel Xeon).", "Our DFT code, HSE06 single point with band energies (24 atoms, 3×3×3 k-mesh, bands at 3 k-points): 11 min on 32 vCPUs (Intel Xeon).", "Our DFT code, r²SCAN single point with band energies (24 atoms, 36 k-points, bands at 4 k-points): 29 s on 16 vCPUs (Intel Xeon).", "Our DFT code, r²SCAN DFPT Γ-point phonons, permittivity and Born charges with their ground state (24 atoms, 48 k-points, further k-points of its own for the field's response): 14 min on 16 vCPUs (Intel Xeon).", "pydefect, finite-size charge corrections, 13 runs: 1 to 3 s each on 4 vCPUs, summing to 30 s.", "Its runs, timed or not, include those on the perfect crystal, and the semilocal search for the defect's structures."]}}